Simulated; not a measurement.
{"formula": "Sr5Np5O19", "space_group": "P1", "property": "magnetic ground state among collinear orders", "method": {"name": "r²SCAN+U (U = 1 eV on Np)", "program": "dft", "known_error": "Our tests don't give its error for the magnetic order of a compound of Np or Pu, and it can choose the wrong order, or give one to a crystal that really has none."}, "notes": ["The moments are spins alone, and a site's is that within a sphere whose radius is about 0.4 of its atom's shortest bond.", "A label such as Np1 counts that element's sites, in the structure's order.", "The values with spin–orbit coupling rest on a further run, with no atom moved and the spins started along c. All the others leave it out. A small change in an actinide's spin doesn't show that the coupling matters little.", "The moments on neptunium are the spins alone, without the orbital moment, which opposes the spin and is usually as large or larger. The real moments on neptunium, and their order, may be quite different, or they may vanish.", "With spin–orbit coupling a gap in r²SCAN+U is usually too narrow, so it needn't be nearer the real one than the gap without."], "caution": "Some of these results are doubtful; see the notes after them.", "values": {"magnetic_order": "antiferromagnetic", "kind_of_order_is_decided_in_this_method": true, "net_moment_μB_per_formula_unit": 0.0, "site_moments_μB": {"Np1": [1.0, -1.0], "Np2": [1.71, -1.71], "Np3": [1.0, -1.0], "Np4": [1.72, -1.72], "Np5": [1.0, -1.0], "O1": [0.05, -0.05], "O3": [0.07, -0.07], "O4": [0.06, -0.06], "O6": [0.05, -0.05], "O7": [0.03, -0.03], "O8": [0.09, -0.09], "O9": [0.09, -0.09], "O11": [0.05, -0.05], "O12": [0.04, -0.04], "O13": [0.05, -0.05], "O15": [0.06, -0.06], "O16": [0.09, -0.09], "O17": [0.08, -0.08], "O18": [0.06, -0.06], "O19": [0.05, -0.05]}, "with_spin_orbit": {"sizes_of_spin_moments_μB": {"Np": {"from": 0.91, "to": 1.6}}}, "without_it_on_the_same_k_points": {"sizes_of_spin_moments_μB": {"Np": {"from": 1.0, "to": 1.72}}}, "list_of_orders": [{"order": "the ground state's order (spins opposed in all of the Np2–Np3 pairs at 3.94 Å, none of the Np3–Np4 pairs at 3.94 Å, none of the Np2–Np5 pairs at 3.95 Å, none of the Np1–Np3 pairs at 4.13 Å, all of the Np3–Np5 pairs at 4.14 Å, all of the Np1–Np5 pairs at 4.18 Å and none at 6.41 Å)", "energy_meV_per_magnetic_atom": -1.3}, {"order": "spins opposed in all of the Np2–Np3 pairs at 3.94 Å, none of the Np3–Np4 pairs at 3.94 Å, none of the Np2–Np5 pairs at 3.95 Å, none of the Np1–Np3 pairs at 4.13 Å, all of the Np3–Np5 pairs at 4.14 Å, all of the Np1–Np5 pairs at 4.18 Å and all at 6.41 Å", "energy_meV_per_magnetic_atom": -1.2}, {"order": "spins opposed in none of the Np2–Np3 pairs at 3.94 Å, all of the Np3–Np4 pairs at 3.94 Å, none of the Np2–Np5 pairs at 3.95 Å, all of the Np1–Np3 pairs at 4.13 Å, none of the Np3–Np5 pairs at 4.14 Å, all of the Np1–Np5 pairs at 4.18 Å and all at 6.41 Å", "energy_meV_per_magnetic_atom": -1.1}, {"order": "parallel spins", "energy_meV_per_magnetic_atom": 0}]}, "structure": {"cell": {"a": 7.02, "b": 7.613, "c": 8.573, "alpha": 99.32, "beta": 98.08, "gamma": 107.83}, "sites": [["Sr", "1a", 0, 0, 0], ["Sr", "1a", 0.1728, 0.3894, 0.4111], ["Sr", "1a", 0.4002, 0.7972, 0.8195], ["Sr", "1a", 0.588, 0.1909, 0.2176], ["Sr", "1a", 0.7827, 0.5867, 0.6087], ["Np", "1a", 0.192, 0.8994, 0.4278], ["Np", "1a", 0.3918, 0.2949, 0.8122], ["Np", "1a", 0.5796, 0.692, 0.2121], ["Np", "1a", 0.7869, 0.091, 0.6108], ["Np", "1a", 0.9822, 0.4785, 0.0033], ["O", "1a", 0.0332, 0.6869, 0.8921], ["O", "1a", 0.0561, 0.2491, 0.8369], ["O", "1a", 0.1244, 0.1185, 0.5717], ["O", "1a", 0.1501, 0.7102, 0.5595], ["O", "1a", 0.1568, 0.6564, 0.2364], ["O", "1a", 0.2209, 0.0719, 0.2806], ["O", "1a", 0.3419, 0.547, 1.0025], ["O", "1a", 0.3622, 0.1079, 0.9496], ["O", "1a", 0.4262, 0.4849, 0.6799], ["O", "1a", 0.4577, 0.0549, 0.6414], ["O", "1a", 0.5106, 0.4948, 0.3386], ["O", "1a", 0.526, 0.9161, 0.3724], ["O", "1a", 0.661, 0.8864, 0.086], ["O", "1a", 0.7047, 0.5084, 0.0797], ["O", "1a", 0.7414, 0.3467, 0.7967], ["O", "1a", 0.749, 0.89, 0.7331], ["O", "1a", 0.8268, 0.2891, 0.4824], ["O", "1a", 0.8542, 0.8083, 0.3883], ["O", "1a", 0.9351, 0.2832, 0.1288]], "relaxed_in": "r²SCAN+U (U = 1 eV on Np)", "starting_structure": "a guess, made by putting other elements into another crystal's structure, and relaxing or resizing it with learned potentials"}, "ground_state": {"method": "r²SCAN+U", "program": "dft", "energy_above_hull_meV_per_atom": 23}, "notes_on_the_results": {"notes": ["By their coarse meshes of k-points, the list's energies can be several meV off.", "Learned potentials relaxed some other structures of this formula and put them higher, and DFT didn't calculate them, so one may still be lower.", "Spins are parallel out to 3.86 Å, and opposed in all of the Np2–Np3 pairs at 3.94 Å and in none of the Np3–Np4 pairs at 3.94 Å. The pairs that O bridges at over 140° are Np–O–Np at 4.13 Å (145 to 146°), half opposed; and Np–O–Np at 4.18 Å (147°), all opposed.", "This is the lowest state found from 43 collinear starts. The list's distances and energies, per Np, are from rougher runs with fewer k-points, on the structure relaxed from parallel spins. With the full k-points, and relaxed only where that promised a gain, this state lies 1.1 meV per Np below parallel spins. Relaxing this order promised next to no gain, so its structure is the one to which the parallel start relaxed. The list leaves out further states, from −1.1 up.", "The electrons with a U may settle in several states, and this is the lowest that a search found in this cell.", "The ground state's band edges weren't searched for again with spin–orbit coupling, so its gap with that may be too wide."]}}